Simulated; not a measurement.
{"formula": "NaMoF6", "space_group": "C2/m", "property": "orbital make-up of the electronic states", "method": {"name": "r²SCAN+U (U = 2.7 eV on Mo), with Löwdin's projections of the states", "program": "our DFT code", "known_error": "In our tests on eleven compounds of Cr to Ni, VASP's U, which acts on other orbitals than our DFT code's, gave the d states 1 to 9 points more of the valence edge, in one made the lowest empty state another band's, and moved the d states' centre up by up to 0.4 eV and the anion's p down by up to 0.6 in the five where those were compared, while another choice of orbitals often changes a share by 10 to 60% of itself."}, "notes": ["Our DFT code projects the states on free atoms' orbitals, made orthogonal by Löwdin's method, and our own script averages over energy, so counts and shares are approximate.", "A shell's centre is the mean energy of the middle 80% of its filled states, over all its element's atoms, and its marks are the means around their 10% and 90% points. Its count includes its share of the bonds, so a formally empty shell has one too.", "What a shell has below the lowest energy that is counted, as in the 2s bands of N, O and F, is left out, so its count can be short.", "Energies are from the valence-band top, and states are counted down to −12 eV. A shell may have gaps between its marks, so its centre is a mean and needn't be a level. Weight in a distant band can pull a mark far out, and the centre too.", "The U lowers the filled states of the shell that it acts on and raises the empty ones, so these figures depend on its size.", "The shares of the highest filled and the lowest empty state are means over any states that are degenerate with them. Those within 0.3 eV can differ, since a flatter band nearby can outweigh that state.", "The rest of the states lies in shells that aren't named, such as most elements' outer s, or in no orbital, as between the atoms. Most metals' empty p shells aren't projected on, so their neighbours' counts and shares take in part of that weight.", "The remaining notes are on the crystal's structure and ground state.", "The gap in r²SCAN+U may be too narrow, but a U on Mo or W can also open a gap in a crystal that is really a metal.", "r²SCAN+U can choose the wrong magnetic order, or give one to a crystal that really has none.", "A U can give moments to a compound with one d electron that really has none, as it does the metal SrVO₃, and VO₂, whose ions really pair.", "With a U, an order of the d orbitals can distort a crystal far more than it really does."], "caution": "The crystal's structure or ground state is in some doubt; see the notes after the results.", "structure": {"cell": {"a": 9.71, "b": 5.978, "c": 5.562, "beta": 124.71}, "sites": [["Na", "2a", 0, 0, 0], ["Mo", "2d", 0, 0.5, 0.5], ["F", "4i", 0.2729, 0, 0.1674], ["F", "8j", 0.0498, 0.2724, 0.3276]], "relaxed_in": "r²SCAN+U (U = 2.7 eV on Mo)", "starting_structure": "a calculated one from the Materials Project"}, "values": {"filled_shells": {"Mo 4d": {"electrons_per_atom": 3.1, "centre_eV": -5.46, "lower_mark_eV": -6.9, "upper_mark_eV": -0.2}, "F 2p": {"electrons_per_atom": 5.5, "centre_eV": -4.28, "lower_mark_eV": -6.2, "upper_mark_eV": -3.2}}, "shares_within_0.3_eV_of_the_valence_band_top_percent": {"Mo 4d": 52, "F 2p": 44, "the rest": 4}, "shares_within_0.3_eV_of_the_conduction_band_bottom_percent": {"Mo 4d": 67, "F 2p": 28, "the rest": 5}, "shares_of_the_highest_filled_state_percent": {"Mo 4d": 52, "F 2p": 45, "the rest": 3}, "shares_of_the_lowest_empty_state_percent": {"Mo 4d": 67, "F 2p": 27, "the rest": 6}, "other_spins_edge_below_the_valence_band_top_eV": 3.01, "other_spins_edge_above_the_conduction_band_bottom_eV": 0.54, "top_and_bottom_have_opposite_spins": false}, "ground_state": {"method": "r²SCAN+U", "program": "our DFT code", "energy_above_hull_meV_per_atom": 0, "magnetic_order": "ferromagnetic", "kind_of_order_is_decided_in_this_method": false}, "notes_on_the_results": {"notes": ["The remaining notes are on the crystal's structure and ground state.", "The crystal's relaxation moved far from the starting structure.", "The crystal's relaxation began in space group Fm-3m with 8 atoms in the primitive cell, and didn't keep that symmetry.", "The magnetic order is undecided, since the lowest states are too close to rank with confidence.", "The electrons with a U may settle in several states, and this is the lowest that a search found in this cell."]}, "run_times": {"this_property": ["Our DFT code, r²SCAN+U single point with density of states (8 atoms, 6×6×6 k-mesh, 12×12×12 k-mesh for the density of states, spin-polarised): 30 s on 16 vCPUs (AMD EPYC)."]}}